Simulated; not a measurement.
{"formula": "BaMg2As2", "space_group": "P-3m1", "property": "large polarons", "method": {"name": "r²SCAN+rVV10, by Fröhlich's model and Feynman's solution of it, from the band masses, the Born charges and the vibrations at Γ, with the response to a field in r²SCAN", "program": "dft", "known_error": "In our tests on six simple semiconductors and halides, the electrons' coupling lay within 20% of the value that follows from measurements in five (listed by Devreese, arXiv:cond-mat/0004497) and was half of it in CuCl (whose measured phonon we took from memory), and holes, edges of d or f bands and compounds of Pb, Bi or Po weren't tested."}, "notes": ["Spin–orbit coupling is left out. Where the edge is made of the p, d or f levels of As, it can change a mass severalfold, and the other values change with the mass.", "Masses are in electron masses, at the polar phonons' energy from each band edge, and α is the Fröhlich coupling. The model leaves out short-range forces, which can trap a carrier whatever its α.", "The remaining notes are on the crystal's structure and ground state.", "The gap in r²SCAN+rVV10 is typically 20 to 30% too narrow, by our tests."], "caution": "Some of these results are doubtful; see the notes after them.", "structure": {"cell": {"a": 4.47, "c": 7.723}, "sites": [["Ba", "1a", 0, 0, 0], ["Mg", "2d", "1/3", "2/3", 0.3772], ["As", "2d", "1/3", "2/3", 0.7265]], "relaxed_in": "r²SCAN+rVV10", "starting_structure": "a calculated one from the Materials Project"}, "values": {"electron_frohlich_coupling": 0.949, "electron_polaron_binding_meV": 25, "electron_polaron_mass_m_e": 0.48, "hole_frohlich_coupling": 0.986, "hole_polaron_binding_meV": 26, "hole_polaron_mass_m_e": 0.67, "mean_longitudinal_polar_phonon_meV": 26}, "ground_state": {"method": "r²SCAN+rVV10", "program": "dft", "energy_above_hull_meV_per_atom": 0, "magnetic_order": "none"}, "notes_on_the_results": {"notes": ["ε∞ is 7.84 and ε₀ is 14.2, and 1/ε∞ − 1/ε₀, as a mean over directions, is 0.0569. The longitudinal polar modes that screen most lie between 13 and 37 meV.", "Electrons, at M: the conductivity mass is 0.39, and α uses ⟨√m⟩² = 0.50. Summed over the polar modes, α is 0.95, and with a mean phonon of 26 meV the length √(ħ/2mω) is 17.1 Å. The polaron is bound by 24.9 meV, and its mass is 0.48. With the band's anisotropy, the coupling is taken to add to the polaron's mass as α = 1.25 would in a round band. By direction and band, the masses run from about 0.17 to 1.5 or more, so one mass stands for them only roughly.", "Holes, at Γ: the conductivity mass is 0.55, and α uses ⟨√m⟩² = 0.55, over 2 bands. Summed over the polar modes, α is 0.99, and with a mean phonon of 26 meV the length √(ħ/2mω) is 16.4 Å. The polaron is bound by 25.9 meV, and its mass is 0.67. With the band's anisotropy, the coupling is taken to add to the polaron's mass as α = 1.09 would in a round band. By direction and band, the masses run from about 0.14 to 1.9 or more, so one mass stands for them only roughly.", "With so narrow a calculated gap, ε∞ and a light band's mass can be far off, and the polarons' values with them."]}, "run_times": {"this_property": ["r²SCAN+rVV10 finite-difference Γ-point phonons with their ground state (5 atoms, 144 k-points): 57 s on 16 vCPUs (AMD EPYC).", "r²SCAN DFPT permittivity and Born charges with their ground state (5 atoms, 144 k-points, 600-point k-mesh for the field's response in a reduced basis): 1.9 min on 4 vCPUs (AMD EPYC).", "r²SCAN+rVV10 single point with band energies, 2 runs (5 atoms, 75 k-points): 8 s (bands at 56 k-points) and 9 s (bands at 98 k-points) on 4 vCPUs (AMD EPYC).", "Together these used 24 vCPU-minutes."]}}